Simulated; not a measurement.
{"formula": "Th(SO4)(TeO3)", "space_group": "P2_1/c", "property": "band gap under pressure", "method": {"name": "r²SCAN+rVV10, from cells of slightly less and more volume with the shape and atoms relaxed, at 0 K", "program": "dft", "known_error": "In our tests of r²SCAN on nine mostly stiff crystals without moments, the gap's dE/d ln V was on average 1.0 eV from the measured one and its dE/dP 7 meV per GPa, though a soft crystal's error per GPa can be many times that."}, "notes": ["Its molecules, chains or layers are only weakly bound to one another, so the modulus, and any slope per GPa, is rough.", "The slopes leave out spin–orbit coupling, which can change them.", "The remaining notes are on the crystal's structure and ground state.", "The gap in r²SCAN+rVV10 is typically 20 to 30% too narrow, by our tests."], "caution": "Some of these results are doubtful; see the notes after them.", "structure": {"cell": {"a": 7.453, "b": 13.799, "c": 5.649, "beta": 109.7}, "sites": [["Th", "4e", 0.0887, 0.1329, 0.4186], ["Te", "4e", 0.2424, 0.6266, 0.7728], ["S", "4e", 0.391, 0.1373, 0.1073], ["O", "4e", 0.0695, 0.7197, 0.8234], ["O", "4e", 0.0882, 0.585, 0.4598], ["O", "4e", 0.1386, 0.5412, 0.956], ["O", "4e", 0.2611, 0.218, 0.1331], ["O", "4e", 0.3217, 0.0977, 0.8508], ["O", "4e", 0.3705, 0.0646, 0.2922], ["O", "4e", 0.4144, 0.6728, 0.3246]], "relaxed_in": "r²SCAN+rVV10", "starting_structure": "a measured one from the Crystallography Open Database"}, "values": {"gap_slope_with_pressure_meV_per_GPa": 11.0, "gap_slope_with_log_volume_eV": -0.59, "least_direct_gap_slope_with_log_volume_eV": -0.52, "hydrostatic_bulk_modulus_GPa": 53.5}, "ground_state": {"method": "r²SCAN+rVV10", "program": "dft", "energy_above_hull_meV_per_atom": 0, "band_gap_eV": 4.87, "band_gap_with_spin_orbit_eV": 4.79, "magnetic_order": "none"}, "notes_on_the_results": {"notes": ["With 2% less and more volume (steps of 0.02 in ln V), and the shape and atoms relaxed, the pressure changes by +1.17 and −0.97 GPa, which is a bulk modulus of 53.5 GPa. Each 1% of volume changes a by 0.61%, b by 0.26% and c by 0.12%, and the angles too.", "The r²SCAN+rVV10 gap changes by +11 meV when squeezed and by −12 meV when stretched, so dE/d ln V is −0.59 eV and dE/dP is 11.0 meV per GPa.", "The least direct gap changes by +10 meV when squeezed and by −11 meV when stretched, so its dE/d ln V is −0.52 eV and its dE/dP is 9.8 meV per GPa.", "A slope of under 1 eV in the volume is within the method's error, so even its sign is unsure."]}, "run_times": {"this_property": ["r²SCAN+rVV10 relaxation in a fixed cell, 9 runs (40 atoms, 90 k-points): from 27 s (1 step) to 5.0 min (7 steps) on 16 vCPUs, summing to 13 min.", "r²SCAN+rVV10 single point with band energies, 3 runs (40 atoms, 24 k-points, bands at 33 k-points): 16 to 29 s each on 16 vCPUs (AMD EPYC), summing to 63 s.", "Together these used 3.7 vCPU-hours."]}}